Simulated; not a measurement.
{"formula": "Rb3TiBr7", "space_group": "Cm", "property": "effective masses", "method": {"name": "r²SCAN+rVV10 without spin–orbit coupling or phonons, as the bare bands' conductivity masses, averaged over each edge's carriers at 300 K", "program": "The DFT code and BoltzTraP2 26.3.1"}, "notes": ["A carrier's mass is the harmonic mean over directions.", "The distance to the next band is the least at one k-point, among the states within 0.1 eV of the edge.", "The remaining notes are on the crystal's structure and ground state.", "The gap of a halide in r²SCAN+rVV10 is typically 25 to 35% too narrow, by our tests."], "caution": "Some of these results are doubtful; see the notes after them.", "values": {"electron_mass_mₑ": 7.6, "electron_masses_by_direction_mₑ": {"along b": 5.2, "at 3° from a": 6.2, "at 3° from the normal to the ab plane": 24}, "electron_density_of_states_mass_mₑ": 8.2, "effective_density_of_conduction_states_at_300_K_per_cm3": 5.9e+20, "conduction_bottom_at": "Γ", "distance_to_the_next_conduction_band_eV": 0.0, "hole_mass_mₑ": 4.8, "hole_masses_by_direction_mₑ": {"along [101]": 2.5, "along b": 8.6, "at 4° from [10−1]": 9.8}, "hole_density_of_states_mass_mₑ": 11, "effective_density_of_valence_states_at_300_K_per_cm3": 9.5e+20, "valence_top_at": "Γ", "distance_to_the_next_valence_band_eV": 0.0}, "structure": {"cell": {"a": 9.337, "b": 10.018, "c": 8.841, "beta": 108.59}, "sites": [["Rb", "2a", 0, 0, 0], ["Rb", "4b", 0.0766, 0.2669, 0.5374], ["Ti", "2a", 0.4897, 0, 0.0536], ["Br", "2a", 0.363, 0, 0.2777], ["Br", "2a", 0.6065, 0, 0.8344], ["Br", "2a", 0.8809, 0, 0.5998], ["Br", "4b", 0.1667, 0.3232, 0.1989], ["Br", "4b", 0.3068, 0.1749, 0.9048]], "relaxed_in": "r²SCAN+rVV10", "starting_structure": "a calculated one from the Alexandria database"}, "ground_state": {"method": "r²SCAN+rVV10", "program": "dft", "energy_above_hull_meV_per_atom": 84, "magnetic_order": "none"}, "notes_on_the_results": {"on_the_method": {"known_error": "We have no test on bands as narrow as its electrons' and holes', whose masses depend strongly on the functional, and whose real carriers often hop as small polarons."}}, "run_times": {"this_property": ["r²SCAN+rVV10 single point with band energies, 5 runs (11 atoms, 30 k-points): from 12 s (bands at 44 k-points) to 60 s (bands at 320 k-points) on 16 vCPUs (Intel Xeon), summing to 3.6 min.", "r²SCAN+rVV10 single point with band energies, 2 runs (11 atoms, 30 k-points): 10 s (bands at 1 k-point) and 16 s (bands at 20 k-points) on 4 vCPUs (Intel Xeon).", "BoltzTraP2, band interpolation and Boltzmann transport (11 atoms, 8 bands, 575 irreducible k-points): 23 s on 4 vCPUs (AMD EPYC).", "Together these used 60 vCPU-minutes."]}}